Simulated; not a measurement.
{"series": "Responses to fields and strains: Fluorite oxides with 4 Ce on cation sites, in a cell of 32 formula units, as a (001) film at -2% strain", "what_changes": "the host", "about": "These values are gathered from the members' own records, and the series may have further members that aren't given here. A pair of members is compared in the methods that have both. The methods disagree on it if two put it in opposite orders, each by more than any stated margin, and it's otherwise too close to tell if one is within that margin. Signs are counted likewise. A percentage is null where the mean size is within the margin. Agreement between methods doesn't show that they're right.", "quantities": [{"quantity": "the polar phase's static permittivity normal to the film", "methods_and_checks": ["DFT, for one domain at 0 K, from structures that the learned potential PET-MAD proposed. Each functional has its own relaxations. Against measurements, the static permittivity of stress-free cells in r²SCAN+rVV10 had errors of −31 to +145% (8 values) in HfO2 and its alloys and −11 to +27% (6 values) in ZrO2 and its alloys."], "members": [{"member": "Hf0.5Zr0.5O2", "r²SCAN+rVV10": 26.9, "r²SCAN": 27.3, "PBEsol": 28.1, "LDA": 27.3}, {"member": "HfO2", "r²SCAN+rVV10": 24.0, "r²SCAN": 24.5, "PBEsol": 25.2, "LDA": 24.1}, {"member": "ZrO2", "r²SCAN+rVV10": 30.9, "r²SCAN": 31.4, "PBEsol": 32.4, "LDA": 32.3}], "agreement": {"margin": 0.3, "all methods": {"on_each_member's_sign": {"agree": 3, "disagree": 0}, "on_each_pair's_order": {"agree": 3, "disagree": 0}}, "r²SCAN against r²SCAN+rVV10": {"on_each_member's_sign": {"agree": 3, "disagree": 0}, "on_each_pair's_order": {"agree": 3, "disagree": 0}, "mean_difference": 0.467, "mean_absolute_difference_as_percent_of_the_mean_size": 1.7, "mean_absolute_difference_in_changes_between_members_as_percent_of_their_mean_size": 1.4}, "PBEsol against r²SCAN+rVV10": {"on_each_member's_sign": {"agree": 3, "disagree": 0}, "on_each_pair's_order": {"agree": 3, "disagree": 0}, "mean_difference": 1.3, "mean_absolute_difference_as_percent_of_the_mean_size": 4.8, "mean_absolute_difference_in_changes_between_members_as_percent_of_their_mean_size": 4.3}, "LDA against r²SCAN+rVV10": {"on_each_member's_sign": {"agree": 3, "disagree": 0}, "on_each_pair's_order": {"agree": 3, "disagree": 0}, "mean_difference": 0.633, "mean_absolute_difference_as_percent_of_the_mean_size": 2.3, "mean_absolute_difference_in_changes_between_members_as_percent_of_their_mean_size": 18.8}}}, {"quantity": "the polar phase's e33, in C/m²", "methods_and_checks": ["DFT, for one domain at 0 K, from structures that the learned potential PET-MAD proposed. Each functional has its own relaxations. Signs are for an axis along the polarisation, as counted from the fluorite structure. This quantity wasn't checked against measurements in HfO2 or ZrO2."], "members": [{"member": "Hf0.5Zr0.5O2", "r²SCAN+rVV10": -0.97, "r²SCAN": -0.75, "PBEsol": -0.85, "LDA": -1.05}, {"member": "HfO2", "r²SCAN+rVV10": -0.93, "r²SCAN": -0.74, "PBEsol": -0.82, "LDA": -0.98}, {"member": "ZrO2", "r²SCAN+rVV10": -1.08, "r²SCAN": -0.81, "PBEsol": -0.92, "LDA": -1.16}], "agreement": {"margin": 0.015, "all methods": {"on_each_member's_sign": {"agree": 3, "disagree": 0}, "on_each_pair's_order": {"agree": 2, "disagree": 0, "too_close_to_tell": 1}}, "r²SCAN against r²SCAN+rVV10": {"on_each_member's_sign": {"agree": 3, "disagree": 0}, "on_each_pair's_order": {"agree": 2, "disagree": 0, "too_close_to_tell": 1}, "mean_difference": 0.227, "mean_absolute_difference_as_percent_of_the_mean_size": 22.8, "mean_absolute_difference_in_changes_between_members_as_percent_of_their_mean_size": 53.3}, "PBEsol against r²SCAN+rVV10": {"on_each_member's_sign": {"agree": 3, "disagree": 0}, "on_each_pair's_order": {"agree": 3, "disagree": 0}, "mean_difference": 0.13, "mean_absolute_difference_as_percent_of_the_mean_size": 13.1, "mean_absolute_difference_in_changes_between_members_as_percent_of_their_mean_size": 33.3}, "LDA against r²SCAN+rVV10": {"on_each_member's_sign": {"agree": 3, "disagree": 0}, "on_each_pair's_order": {"agree": 3, "disagree": 0}, "mean_difference": -0.07, "mean_absolute_difference_as_percent_of_the_mean_size": 7.0, "mean_absolute_difference_in_changes_between_members_as_percent_of_their_mean_size": 20.0}}}, {"quantity": "the polar phase's d33 with its plane clamped, in pm/V", "methods_and_checks": ["DFT, for one domain at 0 K, from structures that the learned potential PET-MAD proposed. Each functional has its own relaxations. Signs are for an axis along the polarisation, as counted from the fluorite structure. This quantity wasn't checked against measurements in HfO2 or ZrO2."], "members": [{"member": "Hf0.5Zr0.5O2", "r²SCAN+rVV10": -2.38, "r²SCAN": -1.83, "PBEsol": -2.12, "LDA": -2.5}, {"member": "HfO2", "r²SCAN+rVV10": -2.19, "r²SCAN": -1.75, "PBEsol": -2.01, "LDA": -2.26}, {"member": "ZrO2", "r²SCAN+rVV10": -2.7, "r²SCAN": -2.0, "PBEsol": -2.33, "LDA": -2.78}], "agreement": {"margin": 0.05, "all methods": {"on_each_member's_sign": {"agree": 3, "disagree": 0}, "on_each_pair's_order": {"agree": 3, "disagree": 0}}, "r²SCAN against r²SCAN+rVV10": {"on_each_member's_sign": {"agree": 3, "disagree": 0}, "on_each_pair's_order": {"agree": 3, "disagree": 0}, "mean_difference": 0.563, "mean_absolute_difference_as_percent_of_the_mean_size": 23.2, "mean_absolute_difference_in_changes_between_members_as_percent_of_their_mean_size": 51.0}, "PBEsol against r²SCAN+rVV10": {"on_each_member's_sign": {"agree": 3, "disagree": 0}, "on_each_pair's_order": {"agree": 3, "disagree": 0}, "mean_difference": 0.27, "mean_absolute_difference_as_percent_of_the_mean_size": 11.1, "mean_absolute_difference_in_changes_between_members_as_percent_of_their_mean_size": 37.3}, "LDA against r²SCAN+rVV10": {"on_each_member's_sign": {"agree": 3, "disagree": 0}, "on_each_pair's_order": {"agree": 3, "disagree": 0}, "mean_difference": -0.09, "mean_absolute_difference_as_percent_of_the_mean_size": 3.7, "mean_absolute_difference_in_changes_between_members_as_percent_of_their_mean_size": 9.8}}}, {"quantity": "the tetragonal phase's static permittivity normal to the film, with its fourfold axis along the film's normal", "methods_and_checks": ["DFT, for one domain at 0 K, from structures that the learned potential PET-MAD proposed. Each functional has its own relaxations. Against measurements, the static permittivity of stress-free cells in r²SCAN+rVV10 had errors of −31 to +145% (8 values) in HfO2 and its alloys and −11 to +27% (6 values) in ZrO2 and its alloys."], "members": [{"member": "Hf0.5Zr0.5O2", "note": "In r²SCAN the tetragonal cell has distorted with the cell's own period, and only 21% of the Hf and Zr that could have eight bonds keep them. That can halve its permittivity. The other methods are in a less distorted form.", "r²SCAN+rVV10": 20.6, "r²SCAN": 20.7, "PBEsol": 22.3, "LDA": 22.7}, {"member": "HfO2", "note": "In every method the tetragonal cell has distorted with the cell's own period, and only 21 to 46% of the Hf and Zr that could have eight bonds keep them. That can halve its permittivity. In r²SCAN+rVV10 the tetragonal cell would deform if it were wholly free, so its permittivity is only that of a held cell. The other methods weren't tested for that.", "r²SCAN+rVV10": 20.1, "r²SCAN": 20.4, "PBEsol": 21.3, "LDA": 22.3}, {"member": "ZrO2", "r²SCAN+rVV10": 20.7, "r²SCAN": 20.5, "PBEsol": 22.6, "LDA": 23.5}], "agreement": {"margin": 0.2, "all methods": {"on_each_member's_sign": {"agree": 3, "disagree": 0}, "on_each_pair's_order": {"agree": 1, "disagree": 0, "too_close_to_tell": 2}}, "r²SCAN against r²SCAN+rVV10": {"on_each_member's_sign": {"agree": 3, "disagree": 0}, "on_each_pair's_order": {"agree": 1, "disagree": 0, "too_close_to_tell": 2}, "mean_difference": 0.0667, "mean_absolute_difference_as_percent_of_the_mean_size": 1.0, "mean_absolute_difference_in_changes_between_members_as_percent_of_their_mean_size": 83.3}, "PBEsol against r²SCAN+rVV10": {"on_each_member's_sign": {"agree": 3, "disagree": 0}, "on_each_pair's_order": {"agree": 2, "disagree": 0, "too_close_to_tell": 1}, "mean_difference": 1.6, "mean_absolute_difference_as_percent_of_the_mean_size": 7.8, "mean_absolute_difference_in_changes_between_members_as_percent_of_their_mean_size": 116.7}, "LDA against r²SCAN+rVV10": {"on_each_member's_sign": {"agree": 3, "disagree": 0}, "on_each_pair's_order": {"agree": 2, "disagree": 0, "too_close_to_tell": 1}, "mean_difference": 2.37, "mean_absolute_difference_as_percent_of_the_mean_size": 11.6, "mean_absolute_difference_in_changes_between_members_as_percent_of_their_mean_size": 116.7}}}, {"quantity": "the monoclinic phase's static permittivity normal to the film, with its long axis (when stress-free) along the film's normal and its twofold axis in the film's plane", "methods_and_checks": ["DFT, for one domain at 0 K, from structures that the learned potential PET-MAD proposed. Each functional has its own relaxations. Against measurements, the static permittivity of stress-free cells in r²SCAN+rVV10 had errors of −31 to +145% (8 values) in HfO2 and its alloys and −11 to +27% (6 values) in ZrO2 and its alloys."], "members": [{"member": "Hf0.5Zr0.5O2", "note": "In every method the monoclinic cell lies 38 to 41% of the way from the pure phase to the tetragonal phase, so its permittivity can be far from an undistorted one's.", "r²SCAN+rVV10": 18.6, "r²SCAN": 18.9, "PBEsol": 19.5, "LDA": 18.8}, {"member": "HfO2", "note": "In every method the monoclinic cell lies 35 to 38% of the way from the pure phase to the tetragonal phase, so its permittivity can be far from an undistorted one's.", "r²SCAN+rVV10": 17.7, "r²SCAN": 18.1, "PBEsol": 18.6, "LDA": 18.0}, {"member": "ZrO2", "note": "In every method the monoclinic cell lies 40 to 45% of the way from the pure phase to the tetragonal phase, so its permittivity can be far from an undistorted one's.", "r²SCAN+rVV10": 19.4, "r²SCAN": 19.7, "PBEsol": 20.5, "LDA": 19.7}], "agreement": {"margin": 0.2, "all methods": {"on_each_member's_sign": {"agree": 3, "disagree": 0}, "on_each_pair's_order": {"agree": 3, "disagree": 0}}, "r²SCAN against r²SCAN+rVV10": {"on_each_member's_sign": {"agree": 3, "disagree": 0}, "on_each_pair's_order": {"agree": 3, "disagree": 0}, "mean_difference": 0.333, "mean_absolute_difference_as_percent_of_the_mean_size": 1.8, "mean_absolute_difference_in_changes_between_members_as_percent_of_their_mean_size": 5.9}, "PBEsol against r²SCAN+rVV10": {"on_each_member's_sign": {"agree": 3, "disagree": 0}, "on_each_pair's_order": {"agree": 3, "disagree": 0}, "mean_difference": 0.967, "mean_absolute_difference_as_percent_of_the_mean_size": 5.2, "mean_absolute_difference_in_changes_between_members_as_percent_of_their_mean_size": 11.8}, "LDA against r²SCAN+rVV10": {"on_each_member's_sign": {"agree": 3, "disagree": 0}, "on_each_pair's_order": {"agree": 3, "disagree": 0}, "mean_difference": 0.267, "mean_absolute_difference_as_percent_of_the_mean_size": 1.4, "mean_absolute_difference_in_changes_between_members_as_percent_of_their_mean_size": 5.9}}}]}